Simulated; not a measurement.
{"title": "On InF₃(01-12), one In atom takes 3 acnac in exchange for the surface's halide", "sort": "ligand exchange", "process": "A model of a step in thermal atomic layer etching. Materials and reagents are varied systematically, so this pair needn't be a known or workable etch.", "surface": "InF₃(01-12). The reacting atom is one of the top In atoms, chosen for its low coordination. It starts with 6 F as neighbours, of which no F is terminal.", "notation": "Each energy is that of its equation's right side less the left, so it's negative where energy is released. What isn't in square brackets is a gas. acnac is 4-iminopent-2-en-2-olate.", "series": [{"series": "On fluorides and fluorinated surfaces, a metal atom takes 3 acnac in exchange for the surface's halide", "what_changes": "the surface", "here": "InF₃(01-12)"}, {"series": "On InF₃(01-12), one In atom takes 3 of an anionic ligand in exchange for the surface's halide", "what_changes": "the ligand", "here": "acnac"}, {"series": "On InF₃(01-12), one In atom takes one acnac after another", "what_changes": "their number", "here": 3}, {"series": "On fluorides and fluorinated surfaces, a metal atom takes as many acnac as its valence", "what_changes": "the surface", "here": "InF₃(01-12)"}], "method": {"slab": "The slab was cut from the crystal, at r²SCAN+rVV10's lattice, as a stoichiometric and nonpolar one whose ending the learned potential PET-MAD chose. Both its sides were relaxed in r²SCAN+rVV10 before its lowest atoms were held. As it relaxed, the face rebuilt itself, so that its top octahedra share edges in pairs, and none has a terminal F. For this record DFT relaxed all but the 24 held atoms of the slab's 96 (In₂₄F₇₂), in a periodic cell of 11.46 by 11.74 Å at 61° (1.17 nm²) that is 30 Å high.", "dft": "Plane-wave PAW DFT in our DFT code, with a cutoff of 570 eV (around which the plane waves fade out), the Γ point alone, Gaussian smearing of 0.02 eV and a dipole correction. Each gas is one molecule in a box, at the same cutoff. Structures were converged on r²SCAN+rVV10's own forces, to 0.03 eV/Å unless a doubt says otherwise, by our optimiser, in which a learned potential only chooses the next point. Each energy is then a single point with a search for lower electronic states, magnetic ones included. The values in HSE06-D3(BJ), rev-vdW-DF2, RPBE and ωB97M-V are such single points on r²SCAN+rVV10's structures, and not those methods' own minima or saddles. RPBE has no dispersion term, so can put a state that dispersion binds, as it does a large adsorbed molecule, far too high.", "search": "Each changed surface was searched with the potential PET-MAD-S 1.6, learned from r²SCAN without spin, with D3(BJ) added, in 480 to 576 relaxations from random starts, short hot dynamics, ligands placed anew and hops of anions. Only forms in which every ligand is whole and bonded to the reacting atom, and no other metal atom has moved by over 1.6 Å, were counted. Those counts include a deeper search, from new starts and with more moves of anions, for the surface with 2 acnac on its In atom and 2 F fewer, the surface with 3 acnac on its In atom and 3 F fewer and the surface without its In atom and 3 F. The vacancy was also searched without the limit on moves, which found nothing over 0.1 eV below the given form. More starts were then made from these states' forms and their relatives' (with other ligands, or more or fewer, on this slab or a like one), and most were first relaxed and ranked with a second learned potential. Such a start led DFT to the given form of [the surface without its In atom and 3 F]. This record's counts and times leave out that ranking, and the starts that weren't kept. Molecules' shapes and spins were searched with the learned potential OrbMol-v2. DFT relaxed the lowest one or few of each, and its own lowest is given. A lower form may exist.", "crystal": "The bulk crystal is InF₃ in the space group R-3c, relaxed in r²SCAN+rVV10, with a 5×5×5 mesh of k-points."}, "known_errors": ["This sort missed our check against the temperatures at which chlorosilanes and TiCl₄ begin to etch fluoride powders, which tests only an order. Over 17 cases, the energy of an atom's whole removal from one flat face in r²SCAN+rVV10 put 28 of 38 like pairs (74%) in the measured order, where the mark was 75% and chance gives 50%. Those cases rest on seven slabs, and no other ligand or sort of surface was tested.", "A search with twice the effort and another seed led DFT to a form of one of the changed surfaces over 0.1 eV lower in 11 of 46 repeated cases (by up to 1.33 eV). Those repeats were made without any deeper search. On halides, slabs with 1.5 to 2.1 times the atoms changed 12 cases' energies by 0.076 eV on average (2.1% of their mean size), and by at most 0.22. VASP, on the same structures and where it found the same total moments, changed 26 cases' energies by 0.035 eV on average (1.3% of their mean size), and by at most 0.18. A finer k-mesh changed 24 cases' energies by 0.007 eV on average (0.2% of their mean size), and by at most 0.08.", "With two or more ligands on the atom, one search alone can miss a far lower form. ", "Molecules and crystals passed our check of the changes between like cases, against measured or tabulated enthalpies, which include the vibrations that these energies lack. r²SCAN+rVV10's mean errors, with their shares of the enthalpies' mean size, were 0.17 eV (5%) for 19 sublimations of halides, 0.10 eV (9%) for 13 gaseous dimers and adducts, 0.31 eV (33%) for 9 gas reactions that each exchange two to four F for Cl (half of it from InF₃ alone) and 0.33 eV (35%) for 4 reactions that form gaseous acetylacetonates. In the first two groups its values mostly lie above the enthalpies. On r²SCAN+rVV10's structures the four shares were 4, 8, 50 and 52% in HSE06-D3(BJ); 11, 10, 39 and 46% in rev-vdW-DF2; 43, 42, 41 and 53% in RPBE; 4, 5, 35 and 24% in ωB97M-V.", "Energies are electronic ones, extrapolated to no smearing, with no zero-point, thermal or entropy terms and no spin–orbit coupling. They hold for this slab and coverage, and the slab's size wasn't varied for this case.", "These are differences between minima. No barrier was calculated, nor any decomposition of the ligands, and each gas is the one written molecule, though some would condense or form larger ones."], "doubts": ["Some of these results are doubtful; see the notes after them."], "values": [{"quantity": "energy to take up the last ligand from its acid", "definition": "[the surface with 2 acnac on its In atom and 2 F fewer] + Hacnac → [the surface with 3 acnac on its In atom and 3 F fewer] + HF", "eV": {"r²SCAN+rVV10": 0.66, "HSE06-D3(BJ)": 0.56, "rev-vdW-DF2": 0.65, "RPBE": 2.22, "ωB97M-V": 0.46}, "agreement": "The 4 methods with dispersion agree on the sign, and span 0.20 eV, or 30% of r²SCAN+rVV10's value. RPBE, without dispersion, has the same sign as r²SCAN+rVV10."}, {"quantity": "energy for the atom to leave with its ligands", "definition": "[the surface with 3 acnac on its In atom and 3 F fewer] → [the surface without its In atom and 3 F] + In(acnac)₃", "eV": {"r²SCAN+rVV10": 3.53, "HSE06-D3(BJ)": 3.29, "rev-vdW-DF2": 2.81, "RPBE": -1.21, "ωB97M-V": 3.59}, "agreement": "The 4 methods with dispersion agree on the sign, and span 0.78 eV, or 22% of r²SCAN+rVV10's value. RPBE, without dispersion, has the opposite sign to r²SCAN+rVV10."}, {"quantity": "energy for the atom to leave as its plain halide", "definition": "[the starting surface] → [the surface without its In atom and 3 F] + InF₃", "eV": {"r²SCAN+rVV10": 4.86, "HSE06-D3(BJ)": 4.41, "rev-vdW-DF2": 3.85, "RPBE": 2.49, "ωB97M-V": 4.68}, "agreement": "The 4 methods with dispersion agree on the sign, and span 1.01 eV, or 21% of r²SCAN+rVV10's value. RPBE, without dispersion, has the same sign as r²SCAN+rVV10."}, {"quantity": "energy of the whole removal from this site", "definition": "[the starting surface] + 3 Hacnac → [the surface without its In atom and 3 F] + In(acnac)₃ + 3 HF", "eV": {"r²SCAN+rVV10": 3.64, "HSE06-D3(BJ)": 3.21, "rev-vdW-DF2": 2.98, "RPBE": 2.34, "ωB97M-V": 3.37}, "agreement": "The 4 methods with dispersion agree on the sign, and span 0.66 eV, or 18% of r²SCAN+rVV10's value. RPBE, without dispersion, has the same sign as r²SCAN+rVV10."}, {"quantity": "energy of the whole removal from the bulk crystal", "definition": "[one In atom's share of the bulk crystal] + 3 Hacnac → In(acnac)₃ + 3 HF", "eV": {"r²SCAN+rVV10": 2.45, "HSE06-D3(BJ)": 2.13, "rev-vdW-DF2": 2.07, "RPBE": 1.8, "ωB97M-V": 2.2}, "agreement": "The 4 methods with dispersion agree on the sign, and span 0.38 eV, or 16% of r²SCAN+rVV10's value. RPBE, without dispersion, has the same sign as r²SCAN+rVV10."}], "notes": ["In the search for the surface with 2 acnac on its In atom and 2 F fewer, the learned potential met a form 0.21 eV below its own lowest, in which a ligand was no longer bonded to the reacting atom, and which DFT didn't calculate. That form was passed over, so the state may be metastable.", "With 2 acnac, 1 of the surface's own F has gone to a new site, and that state's energy includes this, on which the methods can differ much.", "In the search for the surface with 3 acnac on its In atom and 3 F fewer, the learned potential met a form 0.77 eV below its own lowest, in which a ligand was no longer bonded to the reacting atom, and which DFT didn't calculate. That form was passed over, so the state may be metastable.", "With 3 acnac, 3 of the surface's own F have gone to new sites, and that state's energy includes this, on which the methods can differ much."], "states": {"about": "All of these are r²SCAN+rVV10's, unless a key names another method. An atom's number is its place in the cell, and a bonded neighbour is any atom within about 1.3 times the sum of the covalent radii. A slab's gap and edges are those of the whole thin slab at its k-points, surface states and underside included, so they aren't the material's own. Where a molecule has no bound empty level, its LUMO is a state of its box. The dipole is the whole cell's, and is positive where its positive end is on top. Numbers differ from state to state. Positions are those of the reacting atom, its ligands and their bonded neighbours, or of the atoms around a vacancy, with the vacuum along +z.", "each": [{"state": "the starting surface", "formula": "In₂₄F₇₂", "bonded_neighbours_Å": {"In22": "F41 2.08, F42 2.08, F74 2.09, F86 2.09, F88 2.10, F91 2.13"}, "bonds_that_tie_it_to_the_surface_Å": {"In22": [2.08, 2.08, 2.09, 2.09, 2.1, 2.13]}, "bader_charges_e": {"In22": 2.23}, "gap_eV": {"r²SCAN+rVV10": 4.75, "HSE06-D3(BJ)": 6.19}, "band_edges_from_the_vacuum_eV": {"r²SCAN+rVV10": {"highest_filled": -9.62, "lowest_empty": -4.87}, "HSE06-D3(BJ)": {"highest_filled": -10.73, "lowest_empty": -4.55}}, "dipole_e_Å": -0.01, "positions_Å": "In22 2.01 -0.08 14.93; F41 0.46 1.10 15.64; F42 1.37 0.62 13.08; F74 3.32 1.38 15.64; F86 3.42 -1.03 13.72; F88 0.45 -1.48 14.90; F91 3.22 -1.28 16.20"}, {"state": "the surface with 2 acnac on its In atom and 2 F fewer", "formula": "In₂₄C₁₀H₁₆N₂O₂F₇₀", "other_starts_relaxed_by_dft_lie_higher_by_eV": [0.01, 0.2, 0.2], "bonded_neighbours_Å": {"In22": "F42 2.07, F84 2.09, F41 2.09, F86 2.09, O110 2.10, O95 2.25"}, "bonds_that_tie_it_to_the_surface_Å": {"In22": [2.07, 2.09, 2.09, 2.09]}, "ligands'_bonds_to_metal_atoms_Å": ["acnac: O95–In20 2.28, O95–In22 2.25, N101–In20 2.11", "acnac: O110–In22 2.10, N116–In24 2.15"], "rise_from_its_starting_place_Å": 0.13, "bader_charges_e": {"In22": 2.18, "O95": -1.24, "N101": -1.35, "O110": -1.25, "N116": -1.26, "sum over the ligands": -1.05}, "gap_eV": {"r²SCAN+rVV10": 1.93, "HSE06-D3(BJ)": 2.71}, "dipole_e_Å": 0.93}, {"state": "the surface with 3 acnac on its In atom and 3 F fewer", "formula": "In₂₄C₁₅H₂₄N₃O₃F₆₉", "other_starts_relaxed_by_dft_lie_higher_by_eV": [0.14, 0.14, 0.23], "bonded_neighbours_Å": {"In22": "F83 2.05, F85 2.11, F41 2.12, O109 2.13, O124 2.22, O94 2.23"}, "bonds_that_tie_it_to_the_surface_Å": {"In22": [2.05, 2.11, 2.12]}, "ligands'_bonds_to_metal_atoms_Å": ["acnac: O94–In20 2.27, O94–In22 2.23, N100–In20 2.11", "acnac: O109–In22 2.13, N115–In24 2.13", "acnac: O124–In21 2.25, O124–In22 2.22, N130–In21 2.13"], "rise_from_its_starting_place_Å": 0.28, "bader_charges_e": {"In22": 2.17, "O94": -1.23, "N100": -1.35, "O109": -1.3, "N115": -1.34, "O124": -1.24, "N130": -1.29, "sum over the ligands": -1.61}, "gap_eV": {"r²SCAN+rVV10": 1.56, "HSE06-D3(BJ)": 2.35}, "band_edges_from_the_vacuum_eV": {"r²SCAN+rVV10": {"highest_filled": -4.88, "lowest_empty": -3.32}, "HSE06-D3(BJ)": {"highest_filled": -5.31, "lowest_empty": -2.97}}, "dipole_e_Å": 0.92, "positions_Å": "In20 4.67 2.49 14.97; In21 -1.04 2.55 14.77; In22 1.76 -0.13 15.22; In24 4.66 -2.46 14.96; F41 1.35 0.61 13.27; F83 3.42 -0.89 14.28; F85 0.62 -1.73 14.45; O94 3.03 1.45 16.16; C95 3.04 1.53 17.49; C96 1.74 1.34 18.17; C97 4.11 1.83 18.29; C98 5.37 2.38 17.97; C99 6.40 2.49 19.06; N100 5.67 2.83 16.79; H101 1.32 0.35 17.97; H102 1.82 1.47 19.24; H103 1.07 2.10 17.76; H104 3.91 1.75 19.35; H105 5.94 2.62 20.04; H106 6.97 1.55 19.08; H107 7.09 3.30 18.85; H108 6.59 3.28 16.74; O109 2.08 -1.45 16.86; C110 2.33 -2.27 17.82; C111 1.18 -3.06 18.39; C112 3.56 -2.45 18.43; C113 4.81 -1.90 18.07; C114 5.80 -1.66 19.18; N115 5.15 -1.60 16.85; H116 1.54 -3.82 19.08; H117 0.49 -2.40 18.93; H118 0.63 -3.55 17.59; H119 3.54 -3.01 19.36; H120 5.38 -0.96 19.91; H121 5.98 -2.60 19.70; H122 6.74 -1.28 18.79; H123 6.08 -1.18 16.82; O124 -0.17 0.78 15.83; C125 -0.88 0.43 16.92; C126 -1.04 -1.03 17.17; C127 -1.42 1.33 17.80; C128 -1.30 2.75 17.78; C129 -1.54 3.52 19.04; N130 -0.94 3.40 16.72; H131 -0.15 -1.57 16.85; H132 -1.20 -1.24 18.23; H133 -1.96 -1.37 16.68; H134 -1.95 0.90 18.64; H135 -2.04 2.92 19.80; H136 -0.57 3.83 19.44; H137 -2.12 4.41 18.82; H138 -0.86 4.41 16.82"}, {"state": "Hacnac", "formula": "C₅H₉NO", "bonded_neighbours_Å": {"H1": "N8 1.02"}, "bader_charges_e": {"H1": 0.51, "O2": -1.21, "N8": -1.28}}, {"state": "HF", "formula": "HF", "bonded_neighbours_Å": {"H1": "F2 0.92"}, "bader_charges_e": {"H1": 0.72, "F2": -0.72}}, {"state": "the surface without its In atom and 3 F", "formula": "In₂₃F₆₉", "other_starts_relaxed_by_dft_lie_higher_by_eV": [0.22, 0.49, 0.71, 0.75], "bonded_neighbours_Å": {"F41": "In21 2.05, In8 2.10", "In21": "F40 1.93, F34 2.05, F41 2.05, F81 2.09, F69 2.09", "F40": "In21 1.93", "F84": "In9 2.07, In23 2.17", "F72": "In20 2.10, In17 2.14", "In23": "F59 2.07, F75 2.09, F68 2.10, F87 2.10, F74 2.15, F84 2.17", "F87": "In23 2.10, In9 2.14", "In9": "F84 2.07, F77 2.09, F82 2.10, F88 2.10, F43 2.10, F87 2.14"}, "gap_eV": {"r²SCAN+rVV10": 3.93, "HSE06-D3(BJ)": 5.39}, "dipole_e_Å": -0.36, "positions_Å": "In9 -5.19 -0.58 14.92; In21 -0.12 1.24 14.42; In23 -7.16 -3.26 14.96; F40 -0.06 1.31 16.34; F41 1.30 0.51 13.12; F72 3.00 3.24 15.85; F84 -6.94 -1.30 14.07; F87 -6.02 -2.05 16.24"}, {"state": "In(acnac)₃", "formula": "InC₁₅H₂₄N₃O₃", "other_starts_relaxed_by_dft_lie_higher_by_eV": [0.07], "bonded_neighbours_Å": {"In1": "O17 2.17, O2 2.17, O32 2.18, N23 2.18, N8 2.18, N38 2.20"}, "bader_charges_e": {"In1": 1.99, "O2": -1.25, "N8": -1.28, "O17": -1.25, "N23": -1.28, "O32": -1.25, "N38": -1.29}, "homo_lumo_gap_eV": {"r²SCAN+rVV10": 3.57, "HSE06-D3(BJ)": 4.35}, "positions_Å": "In1 9.94 11.04 11.31; O2 8.31 10.25 12.50; C3 8.19 9.11 13.08; C4 6.90 8.91 13.82; C5 9.14 8.09 13.08; C6 10.39 8.10 12.43; C7 11.21 6.84 12.52; N8 10.85 9.11 11.73; H9 6.80 9.70 14.58; H10 6.07 9.03 13.13; H11 6.84 7.94 14.31; H12 8.88 7.19 13.62; H13 10.88 6.13 11.76; H14 12.27 7.05 12.35; H15 11.09 6.36 13.49; H16 11.77 8.93 11.34; O17 10.94 12.05 12.95; C18 10.52 13.05 13.62; C19 11.27 13.32 14.89; C20 9.46 13.88 13.28; C21 8.65 13.80 12.12; C22 7.59 14.85 11.97; N23 8.77 12.88 11.20; H24 10.91 14.20 15.42; H25 12.33 13.46 14.66; H26 11.20 12.45 15.54; H27 9.23 14.69 13.96; H28 8.04 15.85 11.96; H29 7.01 14.72 11.06; H30 6.90 14.82 12.82; H31 8.10 12.96 10.45; O32 9.02 10.43 9.43; C33 9.61 10.14 8.34; C34 8.75 9.44 7.33; C35 10.94 10.42 8.02; C36 11.88 11.13 8.80; C37 13.19 11.45 8.14; N38 11.66 11.54 10.03; H39 7.89 10.06 7.10; H40 9.28 9.20 6.41; H41 8.36 8.51 7.77; H42 11.27 10.11 7.04; H43 13.05 12.24 7.40; H44 13.93 11.79 8.86; H45 13.58 10.58 7.61; H46 12.43 12.06 10.42"}, {"state": "InF₃", "formula": "InF₃", "bonded_neighbours_Å": {"In1": "F4 1.92, F3 1.92, F2 1.92"}, "bader_charges_e": {"In1": 2.05, "F4": -0.68}}]}, "notes_on_the_results": {"doubts": ["In the surface with 2 acnac on its In atom and 2 F fewer the ligands come within 2.8 Å of their periodic images, so its energy is that of a crowded layer.", "In the surface with 3 acnac on its In atom and 3 F fewer the ligands come within 2.5 Å of their periodic images, so its energy is that of a crowded layer."]}, "run_times": ["r²SCAN+rVV10 relaxation in our DFT code, with the learned potential PET-MAD choosing the steps, 19 runs (92 to 138 atoms): 27 to 177 s each on 16 vCPUs (AMD EPYC, AMD EPYC 9755, Intel Xeon).", "r²SCAN+rVV10 single point in our DFT code, with a search for lower electronic states, 19 runs (92 to 138 atoms): 34 to 215 s each on 16 vCPUs (AMD EPYC, AMD EPYC 9755, Intel Xeon).", "search for low forms with the learned potential PET-MAD and D3(BJ), 9 runs (92 to 138 atoms): 1,733 to 4,817 s each on 16 vCPUs (AMD EPYC).", "search for low forms with the learned potential PET-MAD and D3(BJ) (96 atoms): 1,426 s on 32 vCPUs (AMD EPYC).", "rev-vdW-DF2 single point in our DFT code, with a search for lower electronic states, 5 runs (92 to 138 atoms): 29 to 84 s each on 16 vCPUs (AMD EPYC, AMD EPYC 9755).", "RPBE single point in our DFT code, with a search for lower electronic states, 5 runs (92 to 138 atoms): 19 to 67 s each on 16 vCPUs (AMD EPYC, AMD EPYC 9755, Intel Xeon).", "HSE06-D3(BJ) single point in our DFT code, with a search for lower electronic states, 2 runs (92 to 96 atoms): 15 s each on one H200.", "ωB97M-V single point in our DFT code, with a search for lower electronic states, 2 runs (92 to 96 atoms): 20 to 52 s each on one H200.", "HSE06-D3(BJ) single point in our DFT code, with a search for lower electronic states, 3 runs (92 to 138 atoms): 12 to 17 s each on one H100.", "ωB97M-V single point in our DFT code, with a search for lower electronic states, 3 runs (92 to 138 atoms): 25 to 44 s each on one H100.", "search for a molecule's low forms with the learned potential OrbMol-v2, 4 runs (2 to 46 atoms): 16 to 599 s each on 8 vCPUs (AMD EPYC, Intel Xeon).", "r²SCAN+rVV10 relaxation of a molecule in our DFT code, with the learned potential OrbMol-v2 choosing the steps, 5 runs (2 to 46 atoms): 12 to 586 s each on 16 vCPUs (AMD EPYC, Intel Xeon).", "r²SCAN+rVV10 single point of a molecule in our DFT code, with a search for lower electronic states, 3 runs (2 to 16 atoms): 32 to 53 s each on 8 vCPUs (AMD EPYC).", "rev-vdW-DF2 single point of a molecule in our DFT code, with a search for lower electronic states, 3 runs (2 to 16 atoms): 18 to 33 s each on 8 vCPUs (AMD EPYC).", "RPBE single point of a molecule in our DFT code, with a search for lower electronic states, 3 runs (2 to 16 atoms): 9 to 18 s each on 8 vCPUs (AMD EPYC).", "HSE06-D3(BJ) single point of a molecule in our DFT code, with a search for lower electronic states (16 atoms): 19 s on one H200.", "ωB97M-V single point of a molecule in our DFT code, with a search for lower electronic states (16 atoms): 20 s on one H200.", "HSE06-D3(BJ) single point of a molecule in our DFT code, with a search for lower electronic states, 2 runs (2 to 4 atoms): 19 to 23 s each on 8 vCPUs (AMD EPYC).", "ωB97M-V single point of a molecule in our DFT code, with a search for lower electronic states, 2 runs (2 to 4 atoms): 58 to 66 s each on 8 vCPUs (AMD EPYC).", "r²SCAN+rVV10 single point of a molecule in our DFT code, with a search for lower electronic states, 2 runs (46 atoms): 84 to 170 s each on 16 vCPUs (AMD EPYC, Intel Xeon).", "rev-vdW-DF2 single point of a molecule in our DFT code, with a search for lower electronic states (46 atoms): 114 s on 16 vCPUs (Intel Xeon).", "RPBE single point of a molecule in our DFT code, with a search for lower electronic states (46 atoms): 35 s on 16 vCPUs (AMD EPYC).", "HSE06-D3(BJ) single point of a molecule in our DFT code, with a search for lower electronic states (46 atoms): 344 s on 16 vCPUs (Intel Xeon).", "a run of our DFT code that needed more memory (46 atoms): 241 s on 16 vCPUs (Intel Xeon).", "ωB97M-V single point of a molecule in our DFT code, with a search for lower electronic states (46 atoms): 386 s on 32 vCPUs (Intel Xeon).", "r²SCAN+rVV10 single point of the bulk crystal in our DFT code, with a search for lower electronic states (8 atoms): 4 s on 16 vCPUs (AMD EPYC).", "rev-vdW-DF2 single point of the bulk crystal in our DFT code, with a search for lower electronic states (8 atoms): 5 s on 16 vCPUs (AMD EPYC).", "RPBE single point of the bulk crystal in our DFT code, with a search for lower electronic states (8 atoms): 4 s on 16 vCPUs (AMD EPYC).", "HSE06-D3(BJ) single point of the bulk crystal in our DFT code, with a search for lower electronic states (8 atoms): 83 s on 16 vCPUs (AMD EPYC).", "ωB97M-V single point of the bulk crystal in our DFT code, with a search for lower electronic states (8 atoms): 22 s on one H200."]}